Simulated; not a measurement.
{"material": "amorphous Er₂Zr₂O₇ on GaN", "family": "amorphous insulators on GaN and silicon carbide", "design": {"channel": "GaN", "host": "Er", "guest": "Zr", "share": 0.5, "nitrogen": 0}, "what": "one periodic stack of amorphous Er₂Zr₂O₇ and GaN(0001), with two interfaces", "formula": "Er18Ga120Zr18H18N120O72", "method": "Quenched from the melt with the learned potential PET-MAD, and partly relaxed in r²SCAN (our DFT code) with the channel's inner planes held. The barriers use this stack's line-up, HSE06 edges for the channel, and dielectric-dependent PBE0 edges for the vibrating glass. The channel is two mirrored halves, whose backs are capped with hydrogen and face each other across a gap.", "check_against_measurements": {"summary": "Barriers for holes were compared with 18 photoemission values from three groups, mostly of simple oxides on GaN. A change of insulator within one group's values was 0.63 eV off, against 1.03 eV for predicting no change, but among the metal oxides alone it was hardly better than predicting no change. Barriers for electrons failed the same check (1.6 eV off, no better than no change), and oxynitrides, the interface's own dipole and the other properties are unchecked.", "properties": {"barrier for holes": {"bar": "missed, with an error in a change of 0.63 eV, where 0.5 was allowed and predicting no change gives 1.03", "least_change_taken_as_resolved": "0.65 eV"}}, "failed": {"barrier for electrons": "an error in a change of 1.63 eV, against a bar of 0.50 and 1.60 for predicting no change"}}, "known_limit": "Against 12 measured cases on GaN and SiC, ten of this method's conduction edges were within about 0.8 eV, as often high as low. MgO's was about 3 eV too low, and that of an oxide of Al and Ti 1.5 eV too high. So a change in the barrier for electrons between insulators was no better than predicting none. Where our DFT code holds a lanthanide's 4f shell in the core, it uses pslibrary's PAW files with an added f projector. That projector was set by agreement with VASP, so a repeat in VASP isn't wholly independent.", "caveats": ["The learned potential treated Er as Y. DFT has Er with its 4f shell in the core, so the edges leave out any 4f levels.", "By our own rule, a cell is partly crystallised if its cations' strongest Bragg peak is over half a perfect crystal's. Glassy ones have 0.15 to 0.4 of it, and some lie between.", "The hybrid's gaps of these glasses can miss those of real films by about 2 eV either way. Silica's is 9.9 eV against a measured 8.9 (Afanas'ev and Stesmans, 2000), and MgO's barriers on GaN are 2.3 eV for holes and 0.1 for electrons, against a measured 1.2 and 2.8 (Supardan and colleagues, 2019)."], "caution": "Some of these results are doubtful; see the notes after them.", "against_photoemission": "This very pair wasn't compared. In the check's ZrO₂ on GaN, the insulator's conduction edge over the channel's valence edge is 0.32 eV below one group's measured value, and the barrier for holes is 0.75 eV above one group's measured value. This design may miss by another amount.", "quench_ps": 13.8, "partly_crystallised": false, "strongest_bragg_peak_of_the_cations": 0.304, "barriers_ev": {"electrons": 1.294, "holes": 1.392}, "r2scan_gap_at_one_k_point_ev": 2.417, "largest_force_left_ev_angstrom": 0.063, "structure_from_learned_potential": {"lattice_angstrom": [[9.567, 5.524, 0.0], [-9.567, 5.524, 0.0], [0.0, 0.0, 45.12]], "sites_fractional": [["Ga", 0.9993, 0.5008, 0.6214], ["Ga", 0.1624, 0.8331, 0.6205], ["Ga", 0.9931, 0.9948, 0.6236], ["Ga", 0.1647, 0.3315, 0.6222], ["Ga", 0.3285, 0.6675, 0.6198], ["Ga", 0.3304, 0.1643, 0.6248], ["Ga", 0.5015, 0.4988, 0.6204], ["Ga", 0.6641, 0.8339, 0.6218], ["Ga", 0.49, 0.9907, 0.6232], ["Ga", 0.6641, 0.3304, 0.6214], ["Ga", 0.8303, 0.6636, 0.6197], ["Ga", 0.8332, 0.1683, 0.621], ["N", 0.163, 0.6675, 0.6064], ["N", 0.3297, 0.9999, 0.6078], ["N", 0.1628, 0.1628, 0.6093], ["N", 0.3327, 0.4992, 0.6083], ["N", 0.4971, 0.8318, 0.6071], ["N", 0.4961, 0.3295, 0.6078], ["N", 0.665, 0.6674, 0.6072], ["N", 0.8323, 0.0003, 0.6075], ["N", 0.6601, 0.1605, 0.6089], ["N", 0.8303, 0.4962, 0.6071], ["N", 0.9956, 0.8321, 0.6073], ["N", 0.0009, 0.3341, 0.607], ["Ga", 0.1658, 0.6667, 0.5637], ["Ga", 0.3333, 0.0007, 0.5646], ["Ga", 0.1663, 0.1657, 0.5653], ["Ga", 0.333, 0.4996, 0.5644], ["Ga", 0.5001, 0.8339, 0.5641], ["Ga", 0.4989, 0.332, 0.5645], ["Ga", 0.6665, 0.6672, 0.564], ["Ga", 0.8338, 0.0001, 0.5645], ["Ga", 0.6654, 0.1653, 0.5649], ["Ga", 0.8332, 0.4992, 0.564], ["Ga", 0.9997, 0.8339, 0.5641], ["Ga", 0.0004, 0.3335, 0.5642], ["N", 0.0, 0.5, 0.5501], ["N", 0.1667, 0.8333, 0.5501], ["N", 0.0, 0.0, 0.5501], ["N", 0.1667, 0.3333, 0.5501], ["N", 0.3333, 0.6667, 0.5501], ["N", 0.3333, 0.1667, 0.5501], ["N", 0.5, 0.5, 0.5501], ["N", 0.6667, 0.8333, 0.5501], ["N", 0.5, 0.0, 0.5501], ["N", 0.6667, 0.3333, 0.5501], ["N", 0.8333, 0.6667, 0.5501], ["N", 0.8333, 0.1667, 0.5501], ["Ga", 0.0, 0.5, 0.5067], ["Ga", 0.1667, 0.8333, 0.5067], ["Ga", 0.0, 0.0, 0.5067], ["Ga", 0.1667, 0.3333, 0.5067], ["Ga", 0.3333, 0.6667, 0.5067], ["Ga", 0.3333, 0.1667, 0.5067], ["Ga", 0.5, 0.5, 0.5067], ["Ga", 0.6667, 0.8333, 0.5067], ["Ga", 0.5, 0.0, 0.5067], ["Ga", 0.6667, 0.3333, 0.5067], ["Ga", 0.8333, 0.6667, 0.5067], ["Ga", 0.8333, 0.1667, 0.5067], ["N", 0.1667, 0.6667, 0.4925], ["N", 0.3333, 1.0, 0.4925], ["N", 0.1667, 0.1667, 0.4925], ["N", 0.3333, 0.5, 0.4925], ["N", 0.5, 0.8333, 0.4925], ["N", 0.5, 0.3333, 0.4925], ["N", 0.6667, 0.6667, 0.4925], ["N", 0.8333, 1.0, 0.4925], ["N", 0.6667, 0.1667, 0.4925], ["N", 0.8333, 0.5, 0.4925], ["N", 0.0, 0.8333, 0.4925], ["N", 1.0, 0.3333, 0.4925], ["Ga", 0.1667, 0.6667, 0.4492], ["Ga", 0.3333, 1.0, 0.4492], ["Ga", 0.1667, 0.1667, 0.4492], ["Ga", 0.3333, 0.5, 0.4492], ["Ga", 0.5, 0.8333, 0.4492], ["Ga", 0.5, 0.3333, 0.4492], ["Ga", 0.6667, 0.6667, 0.4492], ["Ga", 0.8333, 1.0, 0.4492], ["Ga", 0.6667, 0.1667, 0.4492], ["Ga", 0.8333, 0.5, 0.4492], ["Ga", 0.0, 0.8333, 0.4492], ["Ga", 1.0, 0.3333, 0.4492], ["N", 0.0, 0.5, 0.435], ["N", 0.1667, 0.8333, 0.435], ["N", 0.0, 0.0, 0.435], ["N", 0.1667, 0.3333, 0.435], ["N", 0.3333, 0.6667, 0.435], ["N", 0.3333, 0.1667, 0.435], ["N", 0.5, 0.5, 0.435], ["N", 0.6667, 0.8333, 0.435], ["N", 0.5, 0.0, 0.435], ["N", 0.6667, 0.3333, 0.435], ["N", 0.8333, 0.6667, 0.435], ["N", 0.8333, 0.1667, 0.435], ["Ga", 0.0, 0.5, 0.3916], ["Ga", 0.1667, 0.8333, 0.3916], ["Ga", 0.0, 0.0, 0.3916], ["Ga", 0.1667, 0.3333, 0.3916], ["Ga", 0.3333, 0.6667, 0.3916], ["Ga", 0.3333, 0.1667, 0.3916], ["Ga", 0.5, 0.5, 0.3916], ["Ga", 0.6667, 0.8333, 0.3916], ["Ga", 0.5, 0.0, 0.3916], ["Ga", 0.6667, 0.3333, 0.3916], ["Ga", 0.8333, 0.6667, 0.3916], ["Ga", 0.8333, 0.1667, 0.3916], ["N", 0.1667, 0.6667, 0.3774], ["N", 0.3333, 1.0, 0.3774], ["N", 0.1667, 0.1667, 0.3774], ["N", 0.3333, 0.5, 0.3774], ["N", 0.5, 0.8333, 0.3774], ["N", 0.5, 0.3333, 0.3774], ["N", 0.6667, 0.6667, 0.3774], ["N", 0.8333, 1.0, 0.3774], ["N", 0.6667, 0.1667, 0.3774], ["N", 0.8333, 0.5, 0.3774], ["N", 0.0, 0.8333, 0.3774], ["N", 1.0, 0.3333, 0.3774], ["H", 0.3333, 1.0, 0.3548], ["H", 0.1667, 0.1667, 0.3548], ["H", 0.3333, 0.5, 0.3548], ["H", 0.5, 0.8333, 0.3548], ["H", 0.6667, 0.6667, 0.3548], ["H", 0.6667, 0.1667, 0.3548], ["H", 0.8333, 0.5, 0.3548], ["H", 0.0, 0.8333, 0.3548], ["H", 1.0, 0.3333, 0.3548], ["Ga", 0.0057, 0.4983, 0.9998], ["Ga", 0.1713, 0.8341, 0.0023], ["Ga", 0.0012, 0.0014, 0.0014], ["Ga", 0.168, 0.3309, 0.9997], ["Ga", 0.3365, 0.6692, 0.0009], ["Ga", 0.3335, 0.164, 0.0002], ["Ga", 0.5023, 0.5006, 0.0002], ["Ga", 0.6649, 0.83, 0.9972], ["Ga", 0.5052, 0.0036, 0.0005], ["Ga", 0.666, 0.3316, 0.9996], ["Ga", 0.8385, 0.6731, 0.9996], ["Ga", 0.8344, 0.1662, 0.0002], ["N", 0.1678, 0.6649, 0.015], ["N", 0.3386, 0.0021, 0.0151], ["N", 0.1697, 0.1676, 0.0147], ["N", 0.335, 0.4999, 0.0137], ["N", 0.5031, 0.8352, 0.014], ["N", 0.502, 0.3335, 0.014], ["N", 0.669, 0.6669, 0.0137], ["N", 0.8296, 0.9968, 0.0135], ["N", 0.6706, 0.1704, 0.0144], ["N", 0.8353, 0.5001, 0.0121], ["N", 0.0036, 0.8354, 0.0151], ["N", 0.0013, 0.3309, 0.0144], ["Ga", 0.1667, 0.6661, 0.0579], ["Ga", 0.3344, 0.0007, 0.0579], ["Ga", 0.1673, 0.167, 0.0577], ["Ga", 0.3335, 0.4997, 0.0573], ["Ga", 0.5011, 0.8338, 0.0572], ["Ga", 0.5004, 0.3334, 0.0574], ["Ga", 0.6672, 0.6672, 0.0571], ["Ga", 0.8321, 0.999, 0.057], ["Ga", 0.6673, 0.1674, 0.0576], ["Ga", 0.8337, 0.5001, 0.0567], ["Ga", 0.0003, 0.8335, 0.0579], ["Ga", 0.0002, 0.3329, 0.0575], ["N", 0.0, 0.5, 0.0717], ["N", 0.1667, 0.8333, 0.0717], ["N", 0.0, 0.0, 0.0717], ["N", 0.1667, 0.3333, 0.0717], ["N", 0.3333, 0.6667, 0.0717], ["N", 0.3333, 0.1667, 0.0717], ["N", 0.5, 0.5, 0.0717], ["N", 0.6667, 0.8333, 0.0717], ["N", 0.5, 0.0, 0.0717], ["N", 0.6667, 0.3333, 0.0717], ["N", 0.8333, 0.6667, 0.0717], ["N", 0.8333, 0.1667, 0.0717], ["Ga", 0.0, 0.5, 0.1151], ["Ga", 0.1667, 0.8333, 0.1151], ["Ga", 0.0, 0.0, 0.1151], ["Ga", 0.1667, 0.3333, 0.1151], ["Ga", 0.3333, 0.6667, 0.1151], ["Ga", 0.3333, 0.1667, 0.1151], ["Ga", 0.5, 0.5, 0.1151], ["Ga", 0.6667, 0.8333, 0.1151], ["Ga", 0.5, 0.0, 0.1151], ["Ga", 0.6667, 0.3333, 0.1151], ["Ga", 0.8333, 0.6667, 0.1151], ["Ga", 0.8333, 0.1667, 0.1151], ["N", 0.1667, 0.6667, 0.1293], ["N", 0.3333, 1.0, 0.1293], ["N", 0.1667, 0.1667, 0.1293], ["N", 0.3333, 0.5, 0.1293], ["N", 0.5, 0.8333, 0.1293], ["N", 0.5, 0.3333, 0.1293], ["N", 0.6667, 0.6667, 0.1293], ["N", 0.8333, 1.0, 0.1293], ["N", 0.6667, 0.1667, 0.1293], ["N", 0.8333, 0.5, 0.1293], ["N", 0.0, 0.8333, 0.1293], ["N", 1.0, 0.3333, 0.1293], ["Ga", 0.1667, 0.6667, 0.1727], ["Ga", 0.3333, 1.0, 0.1727], ["Ga", 0.1667, 0.1667, 0.1727], ["Ga", 0.3333, 0.5, 0.1727], ["Ga", 0.5, 0.8333, 0.1727], ["Ga", 0.5, 0.3333, 0.1727], ["Ga", 0.6667, 0.6667, 0.1727], ["Ga", 0.8333, 1.0, 0.1727], ["Ga", 0.6667, 0.1667, 0.1727], ["Ga", 0.8333, 0.5, 0.1727], ["Ga", 0.0, 0.8333, 0.1727], ["Ga", 1.0, 0.3333, 0.1727], ["N", 0.0, 0.5, 0.1869], ["N", 0.1667, 0.8333, 0.1869], ["N", 0.0, 0.0, 0.1869], ["N", 0.1667, 0.3333, 0.1869], ["N", 0.3333, 0.6667, 0.1869], ["N", 0.3333, 0.1667, 0.1869], ["N", 0.5, 0.5, 0.1869], ["N", 0.6667, 0.8333, 0.1869], ["N", 0.5, 0.0, 0.1869], ["N", 0.6667, 0.3333, 0.1869], ["N", 0.8333, 0.6667, 0.1869], ["N", 0.8333, 0.1667, 0.1869], ["Ga", 0.0, 0.5, 0.2302], ["Ga", 0.1667, 0.8333, 0.2302], ["Ga", 0.0, 0.0, 0.2302], ["Ga", 0.1667, 0.3333, 0.2302], ["Ga", 0.3333, 0.6667, 0.2302], ["Ga", 0.3333, 0.1667, 0.2302], ["Ga", 0.5, 0.5, 0.2302], ["Ga", 0.6667, 0.8333, 0.2302], ["Ga", 0.5, 0.0, 0.2302], ["Ga", 0.6667, 0.3333, 0.2302], ["Ga", 0.8333, 0.6667, 0.2302], ["Ga", 0.8333, 0.1667, 0.2302], ["N", 0.1667, 0.6667, 0.2444], ["N", 0.3333, 1.0, 0.2444], ["N", 0.1667, 0.1667, 0.2444], ["N", 0.3333, 0.5, 0.2444], ["N", 0.5, 0.8333, 0.2444], ["N", 0.5, 0.3333, 0.2444], ["N", 0.6667, 0.6667, 0.2444], ["N", 0.8333, 1.0, 0.2444], ["N", 0.6667, 0.1667, 0.2444], ["N", 0.8333, 0.5, 0.2444], ["N", 0.0, 0.8333, 0.2444], ["N", 1.0, 0.3333, 0.2444], ["H", 0.3333, 1.0, 0.267], ["H", 0.1667, 0.1667, 0.267], ["H", 0.3333, 0.5, 0.267], ["H", 0.5, 0.8333, 0.267], ["H", 0.6667, 0.6667, 0.267], ["H", 0.6667, 0.1667, 0.267], ["H", 0.8333, 0.5, 0.267], ["H", 0.0, 0.8333, 0.267], ["H", 1.0, 0.3333, 0.267], ["O", 0.3853, 0.5509, 0.9099], ["Er", 0.8467, 0.216, 0.7501], ["O", 0.8217, 0.6864, 0.8435], ["Zr", 0.1972, 0.507, 0.9347], ["O", 0.3293, 0.1615, 0.6657], ["O", 0.7638, 0.1537, 0.838], ["O", 0.6197, 0.5052, 0.7758], ["Er", 0.642, 0.2216, 0.8062], ["O", 0.4439, 0.9619, 0.6638], ["O", 0.9331, 0.7027, 0.8981], ["O", 0.5203, 0.5062, 0.6623], ["O", 0.5996, 0.3442, 0.7192], ["O", 0.3047, 0.1702, 0.7287], ["O", 0.8541, 0.1853, 0.6617], ["Er", 0.1516, 0.1484, 0.6938], ["O", 0.0207, 0.0072, 0.9004], ["O", 0.6557, 0.0584, 0.7772], ["O", 0.3681, 0.2578, 0.8966], ["Zr", 0.8833, 0.8568, 0.8735], ["O", 0.9271, 0.4045, 0.722], ["O", 0.349, 0.1761, 0.9596], ["O", 0.227, 0.9054, 0.9], ["O", 0.7001, 0.797, 0.8923], ["Er", 0.3069, 0.0736, 0.8649], ["O", 0.2803, 0.7308, 0.8481], ["O", 0.5216, 0.0187, 0.9033], ["Er", 0.915, 0.5542, 0.751], ["O", 0.828, 0.166, 0.9585], ["O", 0.467, 0.2304, 0.7855], ["Zr", 0.6089, 0.0112, 0.8641], ["O", 0.825, 0.6498, 0.6611], ["O", 0.5009, 0.7197, 0.7747], ["O", 0.4132, 0.5414, 0.8382], ["O", 0.0343, 0.7502, 0.7775], ["O", 0.3672, 0.7044, 0.7195], ["O", 0.1689, 0.6449, 0.9095], ["Zr", 0.6674, 0.4936, 0.6862], ["Zr", 0.7717, 0.5149, 0.8692], ["Er", 0.5338, 0.9054, 0.7424], ["O", 0.0439, 0.945, 0.719], ["O", 0.528, 0.0207, 0.9598], ["Zr", 0.3137, 0.5451, 0.7539], ["O", 0.5771, 0.8611, 0.8343], ["Er", 0.3487, 0.8571, 0.9331], ["O", 0.0964, 0.3467, 0.9012], ["O", 0.7034, 0.8756, 0.726], ["O", 0.2985, 0.2398, 0.8371], ["O", 0.2344, 0.5934, 0.7873], ["Er", 0.7743, 0.9837, 0.8058], ["Zr", 0.389, 0.6888, 0.8195], ["O", 0.6604, 0.3241, 0.9552], ["Zr", 0.2842, 0.7968, 0.6896], ["Er", 0.9868, 0.1504, 0.9304], ["O", 0.9583, 0.5247, 0.8592], ["Er", 0.6813, 0.6974, 0.7517], ["O", 0.3311, 0.6719, 0.9598], ["O", 0.4804, 0.5201, 0.7268], ["O", 0.6662, 0.856, 0.6617], ["O", 0.6553, 0.3342, 0.6627], ["Zr", 0.778, 0.0068, 0.6902], ["O", 0.8153, 0.364, 0.7775], ["O", 0.8096, 0.637, 0.7188], ["Er", 0.9325, 0.3107, 0.8674], ["O", 0.3718, 0.9545, 0.7229], ["Zr", 0.4623, 0.3359, 0.7499], ["O", 0.106, 0.874, 0.8476], ["Zr", 0.5877, 0.6581, 0.9248], ["O", 0.0997, 0.3088, 0.8398], ["O", 0.1439, 0.8216, 0.662], ["O", 0.863, 0.6912, 0.9589], ["O", 0.1914, 0.4288, 0.7189], ["O", 0.3153, 0.6711, 0.6607], ["Er", 0.05, 0.876, 0.9348], ["O", 0.1023, 0.7346, 0.7164], ["O", 0.0054, 0.0115, 0.9612], ["O", 0.0092, 0.4971, 0.6615], ["O", 0.1925, 0.8486, 0.9622], ["O", 0.1761, 0.34, 0.6641], ["Zr", 0.1408, 0.2164, 0.8051], ["O", 0.1285, 0.0283, 0.7915], ["Er", 0.1893, 0.9472, 0.7498], ["Zr", 0.9808, 0.8401, 0.8093], ["O", 0.6415, 0.3797, 0.8402], ["O", 0.3071, 0.371, 0.7785], ["O", 0.9252, 0.9775, 0.8373], ["O", 0.6382, 0.7923, 0.9571], ["O", 0.9613, 0.1662, 0.784], ["Zr", 0.9818, 0.7893, 0.69], ["O", 0.6688, 0.0886, 0.7121], ["O", 0.7764, 0.3506, 0.9006], ["O", 0.7953, 0.1175, 0.8977], ["O", 0.0173, 0.4928, 0.9585], ["O", 0.651, 0.5135, 0.9079], ["Zr", 0.0079, 0.3556, 0.6877], ["O", 0.1561, 0.3312, 0.9587], ["O", 0.9804, 0.9721, 0.6652], ["O", 0.9602, 0.1629, 0.7112], ["Er", 0.3654, 0.5377, 0.6861], ["Zr", 0.4787, 0.3252, 0.9344], ["Er", 0.4961, 0.4193, 0.8155], ["O", 0.5051, 0.4895, 0.9585], ["Er", 0.2789, 0.3802, 0.8725], ["O", 0.8155, 0.8267, 0.7869], ["Zr", 0.6834, 0.1591, 0.9303], ["Er", 0.8587, 0.5203, 0.9358], ["O", 0.487, 0.071, 0.8448], ["Zr", 0.1232, 0.721, 0.8725], ["Er", 0.4991, 0.1446, 0.6924]]}, "structure_after_r2scan": {"lattice_angstrom": [[9.567, 5.524, 0.0], [-9.567, 5.524, 0.0], [0.0, 0.0, 45.12]], "sites_fractional": [["Ga", 0.9998, 0.5003, 0.6218], ["Ga", 0.1625, 0.8327, 0.6209], ["Ga", 0.9944, 0.995, 0.6236], ["Ga", 0.165, 0.3317, 0.6229], ["Ga", 0.3293, 0.6677, 0.6205], ["Ga", 0.33, 0.1643, 0.6251], ["Ga", 0.5011, 0.4993, 0.6211], ["Ga", 0.6652, 0.8354, 0.6222], ["Ga", 0.4903, 0.9917, 0.6242], ["Ga", 0.6633, 0.3297, 0.6222], ["Ga", 0.8302, 0.6631, 0.6201], ["Ga", 0.8337, 0.1682, 0.6215], ["N", 0.1636, 0.6674, 0.6068], ["N", 0.3299, 0.9999, 0.6083], ["N", 0.1633, 0.1636, 0.6094], ["N", 0.3326, 0.4994, 0.6086], ["N", 0.4974, 0.8327, 0.6076], ["N", 0.496, 0.3302, 0.6082], ["N", 0.6651, 0.6677, 0.6076], ["N", 0.8335, 0.0009, 0.6077], ["N", 0.6604, 0.1607, 0.6093], ["N", 0.8301, 0.4955, 0.6076], ["N", 0.9957, 0.8314, 0.6075], ["N", 0.0014, 0.334, 0.6074], ["Ga", 0.166, 0.6668, 0.564], ["Ga", 0.3335, 0.0007, 0.565], ["Ga", 0.1664, 0.166, 0.5655], ["Ga", 0.333, 0.4996, 0.5646], ["Ga", 0.5001, 0.8341, 0.5645], ["Ga", 0.4989, 0.3322, 0.5648], ["Ga", 0.6664, 0.6673, 0.5643], ["Ga", 0.834, 0.0003, 0.5646], ["Ga", 0.6653, 0.1653, 0.5651], ["Ga", 0.833, 0.499, 0.5643], ["Ga", 0.9997, 0.8338, 0.5642], ["Ga", 0.0006, 0.3335, 0.5644], ["N", 0.0, 0.5, 0.5501], ["N", 0.1667, 0.8333, 0.5501], ["N", 0.0, 0.0, 0.5501], ["N", 0.1667, 0.3333, 0.5501], ["N", 0.3333, 0.6667, 0.5501], ["N", 0.3333, 0.1667, 0.5501], ["N", 0.5, 0.5, 0.5501], ["N", 0.6667, 0.8333, 0.5501], ["N", 0.5, 0.0, 0.5501], ["N", 0.6667, 0.3333, 0.5501], ["N", 0.8333, 0.6667, 0.5501], ["N", 0.8333, 0.1667, 0.5501], ["Ga", 0.0, 0.5, 0.5067], ["Ga", 0.1667, 0.8333, 0.5067], ["Ga", 0.0, 0.0, 0.5067], ["Ga", 0.1667, 0.3333, 0.5067], ["Ga", 0.3333, 0.6667, 0.5067], ["Ga", 0.3333, 0.1667, 0.5067], ["Ga", 0.5, 0.5, 0.5067], ["Ga", 0.6667, 0.8333, 0.5067], ["Ga", 0.5, 0.0, 0.5067], ["Ga", 0.6667, 0.3333, 0.5067], ["Ga", 0.8333, 0.6667, 0.5067], ["Ga", 0.8333, 0.1667, 0.5067], ["N", 0.1667, 0.6667, 0.4925], ["N", 0.3333, 1.0, 0.4925], ["N", 0.1667, 0.1667, 0.4925], ["N", 0.3333, 0.5, 0.4925], ["N", 0.5, 0.8333, 0.4925], ["N", 0.5, 0.3333, 0.4925], ["N", 0.6667, 0.6667, 0.4925], ["N", 0.8333, 1.0, 0.4925], ["N", 0.6667, 0.1667, 0.4925], ["N", 0.8333, 0.5, 0.4925], ["N", 0.0, 0.8333, 0.4925], ["N", 1.0, 0.3333, 0.4925], ["Ga", 0.1667, 0.6667, 0.4492], ["Ga", 0.3333, 1.0, 0.4492], ["Ga", 0.1667, 0.1667, 0.4492], ["Ga", 0.3333, 0.5, 0.4492], ["Ga", 0.5, 0.8333, 0.4492], ["Ga", 0.5, 0.3333, 0.4492], ["Ga", 0.6667, 0.6667, 0.4492], ["Ga", 0.8333, 1.0, 0.4492], ["Ga", 0.6667, 0.1667, 0.4492], ["Ga", 0.8333, 0.5, 0.4492], ["Ga", 0.0, 0.8333, 0.4492], ["Ga", 1.0, 0.3333, 0.4492], ["N", 0.0, 0.5, 0.435], ["N", 0.1667, 0.8333, 0.435], ["N", 0.0, 0.0, 0.435], ["N", 0.1667, 0.3333, 0.435], ["N", 0.3333, 0.6667, 0.435], ["N", 0.3333, 0.1667, 0.435], ["N", 0.5, 0.5, 0.435], ["N", 0.6667, 0.8333, 0.435], ["N", 0.5, 0.0, 0.435], ["N", 0.6667, 0.3333, 0.435], ["N", 0.8333, 0.6667, 0.435], ["N", 0.8333, 0.1667, 0.435], ["Ga", 0.0, 0.5, 0.3916], ["Ga", 0.1667, 0.8333, 0.3916], ["Ga", 0.0, 0.0, 0.3916], ["Ga", 0.1667, 0.3333, 0.3916], ["Ga", 0.3333, 0.6667, 0.3916], ["Ga", 0.3333, 0.1667, 0.3916], ["Ga", 0.5, 0.5, 0.3916], ["Ga", 0.6667, 0.8333, 0.3916], ["Ga", 0.5, 0.0, 0.3916], ["Ga", 0.6667, 0.3333, 0.3916], ["Ga", 0.8333, 0.6667, 0.3916], ["Ga", 0.8333, 0.1667, 0.3916], ["N", 0.1667, 0.6667, 0.3774], ["N", 0.3333, 1.0, 0.3774], ["N", 0.1667, 0.1667, 0.3774], ["N", 0.3333, 0.5, 0.3774], ["N", 0.5, 0.8333, 0.3774], ["N", 0.5, 0.3333, 0.3774], ["N", 0.6667, 0.6667, 0.3774], ["N", 0.8333, 1.0, 0.3774], ["N", 0.6667, 0.1667, 0.3774], ["N", 0.8333, 0.5, 0.3774], ["N", 0.0, 0.8333, 0.3774], ["N", 1.0, 0.3333, 0.3774], ["H", 0.3333, 1.0, 0.3548], ["H", 0.1667, 0.1667, 0.3548], ["H", 0.3333, 0.5, 0.3548], ["H", 0.5, 0.8333, 0.3548], ["H", 0.6667, 0.6667, 0.3548], ["H", 0.6667, 0.1667, 0.3548], ["H", 0.8333, 0.5, 0.3548], ["H", 0.0, 0.8333, 0.3548], ["H", 1.0, 0.3333, 0.3548], ["Ga", 0.0064, 0.4994, 0.9987], ["Ga", 0.1725, 0.8353, 0.0015], ["Ga", 0.0024, 0.002, 0.0006], ["Ga", 0.1687, 0.3316, 0.9993], ["Ga", 0.3375, 0.6699, 0.0003], ["Ga", 0.3349, 0.1651, 1.0], ["Ga", 0.5037, 0.5007, 0.0001], ["Ga", 0.6658, 0.8299, 0.9971], ["Ga", 0.506, 0.0039, 0.0], ["Ga", 0.6668, 0.3317, 0.9991], ["Ga", 0.8396, 0.6736, 0.9992], ["Ga", 0.8356, 0.1663, 0.9998], ["N", 0.1686, 0.6657, 0.0145], ["N", 0.3396, 0.0028, 0.0148], ["N", 0.1705, 0.1683, 0.0144], ["N", 0.3362, 0.5006, 0.0133], ["N", 0.5041, 0.8356, 0.0138], ["N", 0.5034, 0.3339, 0.0139], ["N", 0.6702, 0.6673, 0.0136], ["N", 0.8312, 0.9973, 0.0133], ["N", 0.6719, 0.1706, 0.0141], ["N", 0.8363, 0.5005, 0.0118], ["N", 0.0049, 0.8363, 0.0147], ["N", 0.0022, 0.3323, 0.0139], ["Ga", 0.1667, 0.6662, 0.0575], ["Ga", 0.3345, 0.0007, 0.0577], ["Ga", 0.1674, 0.1672, 0.0574], ["Ga", 0.3335, 0.4999, 0.0571], ["Ga", 0.501, 0.8338, 0.0571], ["Ga", 0.5006, 0.3334, 0.0573], ["Ga", 0.6674, 0.6673, 0.057], ["Ga", 0.8322, 0.9991, 0.0569], ["Ga", 0.6674, 0.1674, 0.0574], ["Ga", 0.8338, 0.5001, 0.0565], ["Ga", 0.0005, 0.8338, 0.0576], ["Ga", 0.0003, 0.3332, 0.0572], ["N", 0.0, 0.5, 0.0717], ["N", 0.1667, 0.8333, 0.0717], ["N", 0.0, 0.0, 0.0717], ["N", 0.1667, 0.3333, 0.0717], ["N", 0.3333, 0.6667, 0.0717], ["N", 0.3333, 0.1667, 0.0717], ["N", 0.5, 0.5, 0.0717], ["N", 0.6667, 0.8333, 0.0717], ["N", 0.5, 0.0, 0.0717], ["N", 0.6667, 0.3333, 0.0717], ["N", 0.8333, 0.6667, 0.0717], ["N", 0.8333, 0.1667, 0.0717], ["Ga", 0.0, 0.5, 0.1151], ["Ga", 0.1667, 0.8333, 0.1151], ["Ga", 0.0, 0.0, 0.1151], ["Ga", 0.1667, 0.3333, 0.1151], ["Ga", 0.3333, 0.6667, 0.1151], ["Ga", 0.3333, 0.1667, 0.1151], ["Ga", 0.5, 0.5, 0.1151], ["Ga", 0.6667, 0.8333, 0.1151], ["Ga", 0.5, 0.0, 0.1151], ["Ga", 0.6667, 0.3333, 0.1151], ["Ga", 0.8333, 0.6667, 0.1151], ["Ga", 0.8333, 0.1667, 0.1151], ["N", 0.1667, 0.6667, 0.1293], ["N", 0.3333, 1.0, 0.1293], ["N", 0.1667, 0.1667, 0.1293], ["N", 0.3333, 0.5, 0.1293], ["N", 0.5, 0.8333, 0.1293], ["N", 0.5, 0.3333, 0.1293], ["N", 0.6667, 0.6667, 0.1293], ["N", 0.8333, 1.0, 0.1293], ["N", 0.6667, 0.1667, 0.1293], ["N", 0.8333, 0.5, 0.1293], ["N", 0.0, 0.8333, 0.1293], ["N", 1.0, 0.3333, 0.1293], ["Ga", 0.1667, 0.6667, 0.1727], ["Ga", 0.3333, 1.0, 0.1727], ["Ga", 0.1667, 0.1667, 0.1727], ["Ga", 0.3333, 0.5, 0.1727], ["Ga", 0.5, 0.8333, 0.1727], ["Ga", 0.5, 0.3333, 0.1727], ["Ga", 0.6667, 0.6667, 0.1727], ["Ga", 0.8333, 1.0, 0.1727], ["Ga", 0.6667, 0.1667, 0.1727], ["Ga", 0.8333, 0.5, 0.1727], ["Ga", 0.0, 0.8333, 0.1727], ["Ga", 1.0, 0.3333, 0.1727], ["N", 0.0, 0.5, 0.1869], ["N", 0.1667, 0.8333, 0.1869], ["N", 0.0, 0.0, 0.1869], ["N", 0.1667, 0.3333, 0.1869], ["N", 0.3333, 0.6667, 0.1869], ["N", 0.3333, 0.1667, 0.1869], ["N", 0.5, 0.5, 0.1869], ["N", 0.6667, 0.8333, 0.1869], ["N", 0.5, 0.0, 0.1869], ["N", 0.6667, 0.3333, 0.1869], ["N", 0.8333, 0.6667, 0.1869], ["N", 0.8333, 0.1667, 0.1869], ["Ga", 0.0, 0.5, 0.2302], ["Ga", 0.1667, 0.8333, 0.2302], ["Ga", 0.0, 0.0, 0.2302], ["Ga", 0.1667, 0.3333, 0.2302], ["Ga", 0.3333, 0.6667, 0.2302], ["Ga", 0.3333, 0.1667, 0.2302], ["Ga", 0.5, 0.5, 0.2302], ["Ga", 0.6667, 0.8333, 0.2302], ["Ga", 0.5, 0.0, 0.2302], ["Ga", 0.6667, 0.3333, 0.2302], ["Ga", 0.8333, 0.6667, 0.2302], ["Ga", 0.8333, 0.1667, 0.2302], ["N", 0.1667, 0.6667, 0.2444], ["N", 0.3333, 1.0, 0.2444], ["N", 0.1667, 0.1667, 0.2444], ["N", 0.3333, 0.5, 0.2444], ["N", 0.5, 0.8333, 0.2444], ["N", 0.5, 0.3333, 0.2444], ["N", 0.6667, 0.6667, 0.2444], ["N", 0.8333, 1.0, 0.2444], ["N", 0.6667, 0.1667, 0.2444], ["N", 0.8333, 0.5, 0.2444], ["N", 0.0, 0.8333, 0.2444], ["N", 1.0, 0.3333, 0.2444], ["H", 0.3333, 1.0, 0.267], ["H", 0.1667, 0.1667, 0.267], ["H", 0.3333, 0.5, 0.267], ["H", 0.5, 0.8333, 0.267], ["H", 0.6667, 0.6667, 0.267], ["H", 0.6667, 0.1667, 0.267], ["H", 0.8333, 0.5, 0.267], ["H", 0.0, 0.8333, 0.267], ["H", 1.0, 0.3333, 0.267], ["O", 0.3877, 0.5447, 0.9098], ["Er", 0.8422, 0.2174, 0.7507], ["O", 0.8289, 0.6894, 0.8431], ["Zr", 0.1993, 0.5084, 0.9338], ["O", 0.325, 0.1604, 0.6662], ["O", 0.7657, 0.159, 0.8376], ["O", 0.6097, 0.5072, 0.7766], ["Er", 0.6438, 0.2243, 0.8063], ["O", 0.4442, 0.9665, 0.6649], ["O", 0.9373, 0.7012, 0.8984], ["O", 0.517, 0.5074, 0.6632], ["O", 0.5951, 0.3454, 0.7197], ["O", 0.3061, 0.167, 0.7279], ["O", 0.8545, 0.1859, 0.662], ["Er", 0.1486, 0.1461, 0.6941], ["O", 0.0239, 0.0086, 0.9005], ["O", 0.655, 0.0605, 0.7775], ["O", 0.3664, 0.2564, 0.896], ["Zr", 0.891, 0.8618, 0.8726], ["O", 0.9266, 0.406, 0.7227], ["O", 0.3529, 0.1804, 0.9595], ["O", 0.2288, 0.9081, 0.8999], ["O", 0.7087, 0.794, 0.8926], ["Er", 0.3055, 0.0741, 0.8648], ["O", 0.2844, 0.7388, 0.8471], ["O", 0.5239, 0.0152, 0.9033], ["Er", 0.9103, 0.5539, 0.7506], ["O", 0.8312, 0.1647, 0.9581], ["O", 0.4699, 0.2339, 0.786], ["Zr", 0.6093, 0.0159, 0.8634], ["O", 0.8236, 0.6486, 0.6615], ["O", 0.5006, 0.7242, 0.7748], ["O", 0.412, 0.5379, 0.8386], ["O", 0.0297, 0.7486, 0.7767], ["O", 0.3658, 0.7047, 0.72], ["O", 0.185, 0.6523, 0.9081], ["Zr", 0.6643, 0.4931, 0.6866], ["Zr", 0.7764, 0.5165, 0.8688], ["Er", 0.5321, 0.9073, 0.743], ["O", 0.0419, 0.9467, 0.7193], ["O", 0.527, 0.0201, 0.9594], ["Zr", 0.3131, 0.5462, 0.7543], ["O", 0.5812, 0.8651, 0.8343], ["Er", 0.3486, 0.8587, 0.9327], ["O", 0.0976, 0.3462, 0.9009], ["O", 0.6953, 0.873, 0.7263], ["O", 0.2952, 0.2369, 0.8371], ["O", 0.2362, 0.5926, 0.7884], ["Er", 0.7739, 0.9865, 0.8056], ["Zr", 0.3924, 0.6893, 0.8198], ["O", 0.6631, 0.3249, 0.9549], ["Zr", 0.2844, 0.7973, 0.6901], ["Er", 0.9899, 0.1514, 0.93], ["O", 0.9627, 0.5243, 0.8596], ["Er", 0.6767, 0.6983, 0.7524], ["O", 0.3319, 0.6743, 0.9592], ["O", 0.4759, 0.5217, 0.7276], ["O", 0.6699, 0.862, 0.6619], ["O", 0.6478, 0.331, 0.6634], ["Zr", 0.7728, 0.0099, 0.6913], ["O", 0.811, 0.3653, 0.7771], ["O", 0.8061, 0.6377, 0.7197], ["Er", 0.9336, 0.3107, 0.8676], ["O", 0.3697, 0.9536, 0.7238], ["Zr", 0.4575, 0.3363, 0.7506], ["O", 0.1054, 0.8788, 0.8478], ["Zr", 0.5915, 0.6581, 0.9248], ["O", 0.0988, 0.3083, 0.8403], ["O", 0.1434, 0.8201, 0.6623], ["O", 0.8649, 0.6911, 0.9585], ["O", 0.1899, 0.4303, 0.7192], ["O", 0.3186, 0.672, 0.6615], ["Er", 0.0483, 0.8734, 0.9343], ["O", 0.1004, 0.7378, 0.7167], ["O", 0.0078, 0.0114, 0.9604], ["O", 0.0119, 0.4966, 0.6619], ["O", 0.1932, 0.8514, 0.9613], ["O", 0.1771, 0.3397, 0.665], ["Zr", 0.1352, 0.2135, 0.8055], ["O", 0.1264, 0.0273, 0.7902], ["Er", 0.1839, 0.9435, 0.7493], ["Zr", 0.9788, 0.8409, 0.8084], ["O", 0.6451, 0.3845, 0.8393], ["O", 0.3018, 0.3671, 0.7788], ["O", 0.9262, 0.9824, 0.8364], ["O", 0.6409, 0.7932, 0.957], ["O", 0.9564, 0.1675, 0.7842], ["Zr", 0.9807, 0.7911, 0.6899], ["O", 0.665, 0.0907, 0.7135], ["O", 0.7789, 0.3502, 0.9002], ["O", 0.7997, 0.1194, 0.8974], ["O", 0.0165, 0.4968, 0.9572], ["O", 0.6547, 0.5116, 0.908], ["Zr", 0.0082, 0.3557, 0.6886], ["O", 0.1552, 0.3315, 0.9583], ["O", 0.9869, 0.9729, 0.6651], ["O", 0.9573, 0.1623, 0.7119], ["Er", 0.3617, 0.5363, 0.6872], ["Zr", 0.4796, 0.3264, 0.9335], ["Er", 0.4913, 0.4128, 0.8159], ["O", 0.5108, 0.4903, 0.9585], ["Er", 0.2779, 0.3774, 0.8722], ["O", 0.8122, 0.8285, 0.7867], ["Zr", 0.6858, 0.1577, 0.93], ["Er", 0.8534, 0.5181, 0.9352], ["O", 0.4873, 0.0772, 0.8449], ["Zr", 0.127, 0.7239, 0.8723], ["Er", 0.4868, 0.1447, 0.694]]}, "definitions": "The barrier for holes is the channel's valence edge less the insulator's, and that for electrons is the insulator's conduction edge less the channel's. By our own rule, the glass's valence edge passes over one filled level for every 20 anions, which in oxides usually puts it 0.2 to 0.7 eV under the highest, and with nitrogen can put it further. Its conduction edge passes over up to as many empty levels that are spread over fewer than ten atoms.", "notes_on_the_results": {"caveats": ["Half or more of this design's stacks partly crystallised, so its mean barriers aren't those of a wholly amorphous insulator."]}, "run_times": ["r²SCAN and HSE06 on the channel's crystal in our DFT code (4 atoms): 11 s on 16 vCPUs (Intel Xeon).", "melt, quench and vibrations of the glass with PET-MAD, 6 runs (99 atoms): 2,040 to 2,109 s each on 4 vCPUs (AMD EPYC).", "r²SCAN relaxation of the glass in our DFT code, 6 runs (99 atoms): 225 to 814 s each on 16 vCPUs (AMD EPYC, Intel Xeon).", "levels of the glass in our DFT code, once with HSE06 and twice with dielectric-dependent PBE0, 6 runs (99 atoms): 215 to 430 s each on 16 vCPUs (AMD EPYC, Intel Xeon).", "melt and quench of the insulator on the channel with PET-MAD, 10 runs (276 atoms): 1,455 to 6,956 s each on 16 vCPUs (AMD EPYC).", "r²SCAN relaxation of the stack in our DFT code, 10 runs (366 atoms): 337 to 1,085 s each on 16 vCPUs (AMD EPYC, Intel Xeon)."]}